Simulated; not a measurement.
{"formula": "IF7", "space_group": "Aea2", "property": "refractive index and optical absorption", "method": {"name": "r²SCAN+rVV10 by independent particles, moved to HSE06's gap, without excitons, local fields, phonons or spin–orbit coupling", "program": "dft", "known_error": "In our tests on three crystals of molecules or rare-gas atoms the refractive index was 6 to 9% too high, partly because their relaxed cells are denser than the measured ones."}, "notes": ["If p, d or f levels of I form a band edge, spin–orbit coupling mixes them, which can brighten a weak or forbidden transition, though not one that parity forbids, and can shrink the spread between polarisations.", "The onsets rest on HSE06's gap, which is too narrow in such crystals, and leave out excitons, which lower a real edge and so take back much of that error, or reverse it. In our two tests, that gap lay 0.3 and 0.4 eV above the measured edge of absorption.", "The remaining notes are on the crystal's structure and ground state.", "In a crystal of molecules, the gap in r²SCAN+rVV10 was typically 35 to 45% narrower than by G₀W₀ in our tests."], "caution": "The crystal's structure or ground state is in some doubt; see the notes after the results.", "values": {"refractive_index_at_long_wavelengths": 1.49, "electronic_permittivity": 2.23, "refractive_index_at_589_nm": 1.51, "refractive_index_at_589_nm_by_polarisation": {"along a": 1.5, "along b": 1.5, "along c": 1.51}, "birefringence_at_long_wavelengths": 0.009, "birefringence_at_589_nm": 0.01, "abbe_number": 53, "onset_of_direct_absorption_at_1_per_μm_eV": 4.86, "onset_above_band_gap_eV": 0.62, "onset_of_direct_absorption_at_10_per_μm_eV": 5.58, "direct_absorption_at_589_nm_per_μm": 0, "efficiency_of_an_ideal_solar_cell_0.5_μm_thick_by_direct_absorption_percent": 0.0}, "structure": {"cell": {"a": 8.797, "b": 8.451, "c": 5.931}, "sites": [["I", "4a", 0, 0, 0], ["F", "4a", 0, 0, 0.3152], ["F", "8b", 0.1005, 0.08, 0.745], ["F", "8b", 0.1675, 0.3736, 0.5114], ["F", "8b", 0.1043, 0.1825, 0.0907]], "relaxed_in": "r²SCAN+rVV10", "starting_structure": "a calculated one from the Materials Project"}, "ground_state": {"method": "r²SCAN+rVV10", "program": "dft", "energy_above_hull_meV_per_atom": 0, "magnetic_order": "none"}, "notes_on_the_results": {"notes": ["Every transition is moved up by 1.57 eV, which makes the least direct gap 4.33 eV, as in HSE06. The band gap in HSE06 is 4.24 eV, and without phonons nothing is absorbed between the two.", "The transition across r²SCAN+rVV10's least direct gap, at Γ, is forbidden or nearly so: its Kane energy 2|p|²/m is under 0.01 eV. No transition at that point up to 3.0 eV higher has a mean Kane energy of 1 eV.", "Direct absorption that is under 1 per μm, but can still matter in a thick piece, begins at the least direct gap of 4.33 eV.", "Some polarisation reaches 1 per μm at 4.81 eV, and at 5.11 eV all of them do, a spread of 0.30 eV. By axis, it is first reached at 4.81 eV along a, 4.83 eV along b and 5.11 eV along c. In between, the strongest absorption falls back to 1.2 per μm, at 4.98 eV.", "Up to 11 eV, the mean ε₂, smoothed by 0.1 eV, has peaks of 0.79 at 5.7 eV, 0.64 at 6.3 eV and 0.92 at 7.7 eV.", "The remaining notes are on the crystal's structure and ground state.", "The crystal's relaxation moved far from the starting structure."]}, "run_times": {"this_property": ["HSE06 single point with band energies (16 atoms, 63 k-points, bands at 6 k-points): 44 s on 16 vCPUs (Intel Xeon).", "r²SCAN+rVV10 single point with independent-particle optics (16 atoms, 96 k-points, 48-point k-mesh for the optics, 114 bands, k·p interpolation between the k-points): 8.8 min on 4 vCPUs (Intel Xeon).", "r²SCAN+rVV10 single point with independent-particle optics (16 atoms, 96 k-points, 1 k-point for the optics, 26 empty bands): 95 s on 4 vCPUs (Intel Xeon).", "Together these used 53 vCPU-minutes."]}}